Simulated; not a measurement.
{"formula": "K4H2S", "space_group": "I4_1/amd", "property": "spin–orbit splittings at the band edges", "method": {"name": "r²SCAN with spin–orbit coupling", "program": "dft", "known_error": "In our tests on 11 semiconductors with no atom heavier than tellurium, r²SCAN's split-off energies were typically 5% under the measured ones (in Carrier and Wei, arXiv:cond-mat/0403409), while its gaps are usually too narrow, and its spin splittings have had only one test against measurement (Sakano et al., arXiv:1205.3005)."}, "notes": ["The bands, and so the gap, were made self-consistent with spin–orbit coupling, with no atom moved.", "The crystal has an inversion, which with time reversal keeps every level twofold, so no band's spins are split.", "Coordinates of k are in the reciprocal axes of the conventional cell.", "The remaining notes are on the crystal's structure and ground state.", "The gap in r²SCAN+rVV10 is typically 20 to 30% too narrow, by our tests."], "structure": {"origin_choice": 2, "cell": {"a": 9.27, "c": 8.939}, "sites": [["K", "16h", 0, 0.0719, 0.6948], ["H", "8c", 0, 0, 0], ["S", "4b", 0, 0.25, 0.375]], "relaxed_in": "r²SCAN+rVV10", "starting_structure": "a calculated one from the Alexandria database"}, "values": {"r²SCAN_gap_without_the_coupling_eV": 3.73, "r²SCAN_gap_with_the_coupling_eV": 3.72, "valence_top_at": "near k = (0.04, 0, 0.62)", "conduction_bottom_at": "near k = (0.33, 0.33, 0)", "valence_spin_splitting_meV": 0, "valence_spin_splitting_coefficient_α_eV_Å": 0, "conduction_spin_splitting_meV": 0, "conduction_spin_splitting_coefficient_α_eV_Å": 0}, "ground_state": {"method": "r²SCAN+rVV10", "program": "dft", "energy_above_hull_meV_per_atom": 39, "magnetic_order": "none"}, "notes_on_the_results": {"notes": ["Without the coupling, neither edge is a threefold level that lies clear of the other bands, so no split-off energy is given."]}, "run_times": {"this_property": ["r²SCAN single point, 2 runs (14 atoms): 9 s (3×3×3 k-mesh) and 17 s (5×5×5 k-mesh) on 4 vCPUs (Intel Xeon).", "r²SCAN single point with band energies, 3 runs (14 atoms, 3×3×3 k-mesh): from 9 s (bands at 11 k-points) to 13 s (bands at 39 k-points) on 4 vCPUs (Intel Xeon), summing to 34 s.", "r²SCAN+SOC single point with band energies (14 atoms, 3×3×3 k-mesh, with a search for the band edges over many further k-points): 16 s on 16 vCPUs (Intel Xeon).", "Together these used 8.3 vCPU-minutes."]}}